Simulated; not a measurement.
{"formula": "ScMg3Ir8", "space_group": "P3m1", "property": "electric field gradients and quadrupole couplings", "method": {"name": "r²SCAN", "program": "dft", "known_error": "These runs use's own PAW data, which differ from the ground state's."}, "notes": ["The gradients are for atoms at rest. Vzz is the tensor's principal value of largest size. A coupling is the size of eQVzz/h, for the isotope's tabulated quadrupole moment Q (Stone, IAEA, INDC(NDS)-0833, 2021). A site's number counts its element's sites in the structure's order.", "Spin–orbit coupling is left out, which can move the gradients at and beside Ir. In our tests it moved some heavy elements' by next to nothing, and Bi's in Bi₂Se₃ by over half."], "caution": "Some of these results are doubtful; see the notes after them.", "values": {"sites": {"Sc": {"Vzz_1e21_V_per_m2": 0.27, "asymmetry": 0.0, "isotope": "45Sc", "quadrupole_coupling_size_MHz": 1.41, "highest_NQR_line_MHz": 0.303}, "Mg1": {"Vzz_1e21_V_per_m2": -0.43, "asymmetry": 0.0, "isotope": "25Mg", "quadrupole_coupling_size_MHz": 2.05, "highest_NQR_line_MHz": 0.614}, "Mg2": {"Vzz_1e21_V_per_m2": -0.05, "asymmetry": 0.0, "isotope": "25Mg", "quadrupole_coupling_size_MHz": 0.25, "highest_NQR_line_MHz": 0.075}, "Mg3": {"Vzz_1e21_V_per_m2": -0.01}, "Ir1": {"Vzz_1e21_V_per_m2": -20.0, "asymmetry": 0.0, "Vzz_axis": "along c", "isotope": "191Ir", "quadrupole_coupling_size_MHz": 394, "highest_NQR_line_MHz": 197}, "Ir2": {"Vzz_1e21_V_per_m2": -19.3, "asymmetry": 0.0, "Vzz_axis": "along c", "isotope": "191Ir", "quadrupole_coupling_size_MHz": 382, "highest_NQR_line_MHz": 191}, "Ir3": {"Vzz_1e21_V_per_m2": -14.8, "asymmetry": 0.05, "Vzz_axis": "at right angles to c", "isotope": "191Ir", "quadrupole_coupling_size_MHz": 293, "highest_NQR_line_MHz": 146}, "Ir4": {"Vzz_1e21_V_per_m2": -13.3, "asymmetry": 0.15, "Vzz_axis": "at right angles to c", "isotope": "191Ir", "quadrupole_coupling_size_MHz": 263, "highest_NQR_line_MHz": 132}}}, "structure": {"cell": {"a": 5.168, "c": 8.433}, "sites": [["Sc", "1a", 0, 0, 0], ["Mg", "1a", 0, 0, 0.3659], ["Mg", "1b", "1/3", "2/3", 0.4942], ["Mg", "1b", "1/3", "2/3", 0.8515], ["Ir", "1c", "2/3", "1/3", 0.4236], ["Ir", "1c", "2/3", "1/3", 0.9227], ["Ir", "3d", 0.495, 0.505, 0.1744], ["Ir", "3d", 0.8381, 0.1619, 0.6751]], "relaxed_in": "r²SCAN", "starting_structure": "a guess, made by putting other elements into another crystal's structure, and relaxing or resizing it with learned potentials"}, "ground_state": {"method": "r²SCAN", "program": "dft", "energy_above_hull_meV_per_atom": 0, "magnetic_order": "none"}, "notes_on_the_results": {"notes": ["By Löwdin's projections in the DFT code, Ir1's d orbitals hold 8.08 electrons, and dxy + dx²−y² − (dxz + dyz)/2 − dz² is +0.30, with z along the axis of Vzz; Ir2's d orbitals hold 8.00 electrons, and dxy + dx²−y² − (dxz + dyz)/2 − dz² is +0.27, with z along the axis of Vzz; Ir3's d orbitals hold 8.06 electrons, and dxy + dx²−y² − (dxz + dyz)/2 − dz² is +0.29, with z along the axis of Vzz. These counts move charge from anions to cations, so they compare only between sites with like neighbours, and to about 0.03 electron. A positive imbalance makes Vzz more positive, but uneven p orbitals, which aren't counted, often outweigh it.", "The gradient at Ir1, Ir2, Ir3 and Ir4 is less sure than the known error says.", "At Sc, Mg1, Mg2 and Mg3, a coarser mesh of k-points may change the gradient by up to a quarter, or by 0.04 × 10²¹ V/m² where it is small.", "At Mg3 the asymmetry comes out as 0.00, and 25Mg's coupling and highest NQR line as 0.047 and 0.014 MHz. Only Vzz is given as a value, and it shows only that the gradient is near zero, since in a metal so small a one may be mostly the k-mesh's noise."]}, "run_times": {"this_property": ["r²SCAN single point with electric field gradients (12 atoms, 1,176 k-points): 2.5 min on 4 vCPUs (Intel Xeon).", "r²SCAN single point with electric field gradients on a coarser k-mesh as a check (12 atoms, 576 k-points): 38 s on 4 vCPUs (Intel Xeon).", "r²SCAN single point (12 atoms, 576 k-points): 58 s on 4 vCPUs (AMD EPYC).", "Together these used 17 vCPU-minutes."]}}